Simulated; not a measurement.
{"formula": "BiSnO2F", "space_group": "P2_1/m", "property": "refractive index and optical absorption", "method": {"name": "r²SCAN by independent particles, moved to HSE06's gap, without excitons, local fields, phonons or spin–orbit coupling", "program": "dft", "known_error": "In our tests on 54 crystals with direct gaps over 1.2 eV, it missed the refractive index measured below the gap by 3% on average, while Abbe numbers were about a quarter too high, and absorption near the edge was often only half the measured."}, "notes": ["If p, d or f levels of Bi form a band edge, spin–orbit coupling mixes them, which can shrink the spread between polarisations.", "The onsets share the error of HSE06's gap. In our tests on 56 compounds of Tl, Pb or Bi, HSE06 without spin–orbit coupling missed the measured gap by 0.5 eV on average, and was usually too wide.", "Coordinates of k are in the reciprocal axes of the conventional cell.", "The remaining notes are on the crystal's structure and ground state.", "With spin–orbit coupling a gap in r²SCAN is usually too narrow, so it needn't be nearer the real one than the gap without."], "caution": "Some of these results are doubtful; see the notes after them.", "structure": {"cell": {"a": 5.821, "b": 3.78, "c": 10.124, "beta": 130.1}, "sites": [["Bi", "2e", 0.1598, 0.25, 0.3802], ["Sn", "2e", 0.6696, 0.25, 0.8677], ["O", "2e", 0.1197, 0.25, 0.1202], ["O", "2e", 0.6187, 0.25, 0.6297], ["F", "2e", 0.81, 0.25, 0.4586]], "relaxed_in": "r²SCAN", "starting_structure": "a calculated one from the Alexandria database"}, "values": {"refractive_index_at_long_wavelengths": 2.25, "electronic_permittivity": 5.05, "refractive_index_at_589_nm": 2.38, "refractive_index_at_589_nm_by_polarisation": {"at 6° from c": 2.31, "along b": 2.38, "nearly perpendicular to the bc plane": 2.44}, "birefringence_at_long_wavelengths": 0.071, "birefringence_at_589_nm": 0.126, "abbe_number": 11, "onset_of_direct_absorption_at_1_per_μm_eV": 3.07, "onset_above_band_gap_eV": 0.46, "onset_of_direct_absorption_at_10_per_μm_eV": 3.48, "direct_absorption_at_589_nm_per_μm": 0, "efficiency_of_an_ideal_solar_cell_0.5_μm_thick_by_direct_absorption_percent": 3.0}, "ground_state": {"method": "r²SCAN", "program": "dft", "energy_above_hull_meV_per_atom": 152, "magnetic_order": "none"}, "notes_on_the_results": {"notes": ["Every transition is moved up by 0.49 eV, which makes the least direct gap 3.07 eV, as in HSE06. The band gap in HSE06 is 2.61 eV, and without phonons nothing is absorbed between the two.", "The transition across r²SCAN's least direct gap, at a point near k = (0.18, 0, −0.3), is allowed: its Kane energy 2|p|²/m is 1.30 eV, as a mean over polarisations.", "Some polarisation reaches 1 per μm at 3.07 eV, and at 3.48 eV all of them do, a spread of 0.41 eV. The first polarisation lies at 14° from a and the last at 25° from c, 89° apart.", "Up to 10 eV, the mean ε₂, smoothed by 0.1 eV, has 5 peaks, of which the lowest in energy and the most prominent are 5.1 at 4.3 eV, 5.4 at 5.1 eV, 5.2 at 6.3 eV and 5.5 at 7.8 eV.", "Sunlight (AM1.5G) offers 4.9 mA/cm² above the band gap of 2.61 eV, of which a film 500 nm thick on a mirror, with no reflection at its front, absorbs 1.4 by direct transitions. With only the radiative loss of a perfect absorber with that gap, a film's efficiency would be 3.0%. With so indirect a gap a real film also absorbs with a phonon's help, as silicon does, and could be far more efficient.", "Spin–orbit coupling, which is left out, narrows the least direct gap by 0.35 eV, and may move the onsets by as much. The Abbe number would be lower, with the edge so near to blue light. A solar cell's efficiency could be far from this one.", "The remaining notes are on the crystal's structure and ground state.", "The crystal's relaxation moved far from the starting structure.", "Without spin–orbit coupling, a wide gap in r²SCAN of an oxide of Bi is typically within about 10% of the measured edge of absorption."]}, "run_times": {"this_property": ["HSE06 single point with band energies (10 atoms, 72 k-points, bands at 5 k-points): 26 s on 16 vCPUs (AMD EPYC).", "r²SCAN single point with independent-particle optics, 2 runs (10 atoms, 96 k-points): 15 s (1 k-point for the optics, 18 empty bands) and 4.3 min (35 empty bands, k·p interpolation between the k-points) on 4 vCPUs (AMD EPYC).", "Together these used 25 vCPU-minutes."]}}